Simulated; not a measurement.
{"formula": "HfSb", "space_group": "Cmcm", "property": "Bader charges", "method": {"name": "r²SCAN, with Bader's analysis of the density", "program": "our DFT code", "known_error": "In our tests on over 100 crystals, our DFT code's and VASP's mean charges of an element differed by 0.01 e in the median, and by about 0.3 e at most, in perchlorates, where our DFT code's match a calculation with all the electrons."}, "notes": ["Sites are numbered by element in the order of the structure's list, and are given only where an element's atoms differ by 0.05 e or more.", "A Bader charge is not an oxidation state: in a salt it's usually smaller, and in an alloy it also counts how the atoms share the space.", "Our own script averages the atoms' charges, and gives any maximum of the density on a bond between two like atoms of a non-metal or metalloid to those atoms.", "Electrons between the atoms, as in an electride, count as an atom's unless the density has a maximum there.", "The values leave out spin–orbit coupling."], "structure": {"cell": {"a": 3.79, "b": 10.405, "c": 13.959}, "sites": [["Hf", "4c", 0, 0.1162, 0.25], ["Hf", "8f", 0, 0.4289, 0.108], ["Sb", "4c", 0, 0.8281, 0.25], ["Sb", "8f", 0, 0.1419, 0.0491]], "relaxed_in": "r²SCAN", "starting_structure": "a calculated one from the Materials Project"}, "values": {"mean_charges_e": {"Hf": 1.24, "Sb": -1.24}, "charges_of_unlike_sites_e": {"Hf1": 1.15, "Hf2": 1.28, "Sb1": -1.49, "Sb2": -1.11}, "mean_basin_volumes_Å3": {"Hf": 17.0, "Sb": 28.9}}, "ground_state": {"method": "r²SCAN", "program": "our DFT code", "energy_above_hull_meV_per_atom": 0, "magnetic_order": "none"}, "run_times": {"this_property": ["Our DFT code, r²SCAN single point with Bader charges (12 atoms, 450 k-points): 26 s on 16 vCPUs (AMD EPYC)."]}}